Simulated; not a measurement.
{"property": "core-level binding energies and their shifts (XPS)", "surface": "aminated monoclinic HfO₂(001), with 3.8 bridging NH₂ and 3.8 bridging OH per nm²", "species": "O3 (ozone), after a reaction on the surface. It is split into HO2 (with H from the slab, bonded to the surface's Hf) and H2NO (with NH2 from the slab, with no bond to the surface). Within the adsorbate 1 O–O bond opened. Within the slab 2 Hf–N and 1 O–H bonds opened.", "structure_from": "r²SCAN+rVV10 in our DFT code relaxed it, after a search with a learned potential. That search was for the whole adsorbate and met this product on the way, so other products may lie lower, and the barrier to it wasn't calculated. In that functional it lies at -1.35 eV from the clean slab and the free adsorbate.", "series": ["Core levels of the products of the adsorption of oxidants on aminated monoclinic HfO₂(001), with 3.8 bridging NH₂ and 3.8 bridging OH per nm², changing the oxidant", "Core levels of the products of the adsorption of O3 on monoclinic HfO₂(001), changing how the surface is ended"], "slab": "The slab was cut from the bulk crystal, with 4 trilayers, of which the lowest is held. NH₃ was split on it, at places that were sought with the learned potential PET-MAD and ranked in r²SCAN+rVV10. Its back has the same ending, which is held too. Here its cell has 24 H, 8 N, 67 O and 32 Hf in all, on 1.06 nm², which makes 0.95 of the added species per nm². The clean face is metastable, as a rearranged form of a slab of 128 atoms lies about 0.5 eV lower in r²SCAN+rVV10.", "definition": "A binding energy is the energy that takes one electron out of that atom's core shell, with the other electrons relaxed and the nuclei held, as in the main line of an X-ray photoelectron spectrum (XPS). It counts from the clean face's vacuum level, with the substrate's own lines held where they are on the clean face, as spectra are aligned in practice. A measured spectrum counts from the sample's Fermi level, and so lies several eV lower, so it's the distances between the lines here, the substrate's included, that compare with one. A shift is this line less the other, so that a positive one is a higher binding energy. Its initial-state part is the change in the depth of the shell's Kohn–Sham level without a hole, and its final-state part is the rest, which is negative where the hole is better screened. Satellites, multiplets and vibrations are left out.", "method": "Plane-wave PAW DFT in VASP 6.6.1, in r²SCAN, HSE06 and PBEsol, all on that one structure, with a cutoff of 450 eV, real-space projectors, Gaussian smearing of 0.05 eV, the Γ point, and the Coulomb kernel cut off across the vacuum. The PAW files are H, N_GW, O and Hf_sv_GW. Each energy is the difference of two self-consistent total energies, with and without the hole (ΔSCF). The hole is spherical and has no spin, and the rest of the core is frozen. The runs have no spin. The electron leaves the slab. Our own classical correction turns the thin slab, with a hole in every cell, into a thick solid with one hole. It treats the hole as a charge in a layered dielectric (after Komsa and Pasquarello, Phys. Rev. Lett. 110, 095505, 2013), whose permittivity is the slab's own answer to a field in r²SCAN. With a hole the bands' fillings are held, with few or no empty bands, so VASP's warnings of too few bands and of their order are expected. The energy is minimised until a step gains under 3 meV, or for at most 16 steps (twice, if those still gain over 30), in PBEsol from the ground state's orbitals, and then in each other functional from the last one's. That aims at the state which grows out of the ground state, though where the hole pulls an empty level down, electrons can drift into it. Charges are Bader's, from critic2, and count the hole's own. They're only a rough guide to a shift, since a hole makes its atom's basin swell, and the border between two atoms of one element moves easily. So a species' gain of Bader electrons overstates what the hole draws from the slab, most of all where its atom is bonded to the surface. A bond here is a distance within about 0.4 Å of the sum of two covalent radii.", "scale": "The calculation gives only differences, so each functional is made to match one measured line of each element, which no shift depends on: O 1s at 539.9 eV in H2O gas (as given by Ozaki et al., 2016); Hf 4f7/2 at 14.2 eV from the Fermi level in hafnium (as given by the X-Ray Data Booklet), with HSE06 made to match r²SCAN on HfCl4 gas instead; N 1s at 405.52 eV in NH3 gas (as given by Jana and Herbert, 2023). ", "known_errors": "Our lab check was on OH, water and small molecules on oxides, half of them on TiO₂. r²SCAN missed 14 measured shifts between two lines of one element in one sample by 0.30 eV on average, or 11% of their mean size (HSE06 by 0.31 eV and PBEsol by 0.29 eV), and by 1.1 at most, and had the right sign in 14 of the 14 of 0.2 eV or more. It missed 4 distances between lines of unlike elements by 0.34 eV on average, or 0.16% (HSE06 by 0.26 eV and PBEsol by 0.53 eV), and by 0.5 at most. That met our own marks. It had no case like this one, with such a species on this sort of substrate, so these values' errors may be larger. A transition metal's own line in a compound is less sure: r²SCAN missed 6 measured shifts of Ti, Cr, Fe and Co between gases by 0.45 eV on average, or 18% (HSE06 by 0.30 eV). The scale of Hf is set in a metallic crystal, and carries over to other materials less well. On such scales r²SCAN's binding energies of gases were off from measurements by -0.1 to +0.1 eV for Sn, -1.2 to -0.3 eV for Ti, -1.1 to -0.3 eV for Cr, +0.3 to +0.4 eV for Fe and +0.2 to +0.9 eV for Co (at most 0.3%), and no other element was tested. A distance between such a line and another element's has that error too, and shifts between like compounds should be surer. On the molecules by which we chose the PAW files, r²SCAN's shifts differed on average from those of all-electron PySCF, whose whole core relaxes, by 0.03 eV for O (2%; 8 molecules; 0.05 eV in the final-state part alone), 0.04 eV for Hf (2%; 3 molecules; 0.25 eV in the final-state part alone) and 0.04 eV for N (1%; 8 molecules; 0.02 eV in the final-state part alone). In tests on a few insulators and semiconductors, a line moved by 0.03 eV on average and 0.16 at most with the holes twice as far apart, at the same coverage (21 holes, in PBEsol); by 0.03 eV on average and 0.10 at most with a thicker slab (9 holes, in PBEsol); by 0.01 eV on average and 0.08 at most with a finer k-mesh (15 holes, in PBEsol); by 0.03 eV on average and 0.13 at most with a cutoff of 600 eV and exact projectors (9 holes, in r²SCAN). Between our thin slabs of one compound, the distance of the substrate's own lines from each other varies by up to about 0.4 eV (0.7 in SrTiO₃). No shift of a surface species from a free molecule was checked against measurements, and such a one also has the error of the face's vacuum level. The lines are for this coverage, and include the field of the species in the other cells. In three PBEsol tests outside metals, a quarter of the coverage moved a line by 0.14 to 0.37 eV, or 14 to 27% of the species' change to the vacuum level. A line also depends on its structure: bonds 0.02 Å shorter moved one molecule's Hf 4f by 0.22 eV.", "substrate": {"about": "Its own lines are of a hole on one atom near the clean slab's middle, which is only 5 Å under its outermost atoms, moved by their initial-state shifts to the mean of that element's atoms there.", "binding_energy_eV": {"Hf 4f7/2": {"r²SCAN": 20.8, "HSE06": 20.77, "PBEsol": 20.41}, "O 1s": {"r²SCAN": 534.71, "HSE06": 534.7, "PBEsol": 534.81}}, "standard_deviation_of_those_atoms'_levels_in_r²SCAN_eV": {"Hf": 0.02, "O": 0.16}, "electronic_permittivity_in_the_slab's_middle_in_r²SCAN": 4.3, "change_of_the_vacuum_level_from_the_clean_face's_in_r²SCAN_eV": 0.4}, "lines": [{"line": "O 1s", "atom": "O1", "which_is": "O in HO2, bonded to O, and to Hf of the surface", "atoms_like_it_with_itself": 1, "bond_lengths_ang": {"O": [1.39], "surface Hf": [2.28]}, "height_over_the_clean_face's_outermost_heavy_atom_ang": 0.9, "binding_energy_eV": {"r²SCAN": 536.96, "HSE06": 536.79, "PBEsol": 537.18}, "shifts": [{"from": "the substrate's own line", "eV": {"r²SCAN": 2.25, "HSE06": 2.1, "PBEsol": 2.37}, "initial-state_part_in_r²SCAN_eV": 2.03, "final-state_part_in_r²SCAN_eV": 0.22}, {"from": "free O3's O bonded to O", "eV": {"r²SCAN": -4.78, "HSE06": -4.96, "PBEsol": -4.59}, "initial-state_part_in_r²SCAN_eV": -2.01, "final-state_part_in_r²SCAN_eV": -2.77}], "in_r²SCAN": {"bader_charge_without_and_with_the_hole_e": [-0.48, -0.3], "species'_gain_of_bader_electrons_with_the_hole": 0.36, "correction_for_the_hole's_images_already_included_eV": 3.43}}, {"line": "O 1s", "atom": "O2", "which_is": "O, bonded to N of the surface", "atoms_like_it_with_itself": 1, "bond_lengths_ang": {"surface N": [1.22]}, "height_over_the_clean_face's_outermost_heavy_atom_ang": 2.5, "rerun": "So r²SCAN and HSE06 were run again from r²SCAN's own ground state, which stops sooner, with less of that transfer, and those are the values here. Where a transfer is real, the first value may be the better one. PBEsol's correction for the images takes the new dipole too. At first r²SCAN gave 537.05 eV.", "doubt": "Its energy was slow to settle, probably as electrons drifted into a level that the hole pulls down. So every functional's value may include some or all of that transfer, and a measured line may be split, or lie higher. ", "binding_energy_eV": {"r²SCAN": 537.26, "HSE06": 537.39, "PBEsol": 537.18}, "shifts": [{"from": "the substrate's own line", "eV": {"r²SCAN": 2.55, "HSE06": 2.7, "PBEsol": 2.37}, "initial-state_part_in_r²SCAN_eV": 1.84, "final-state_part_in_r²SCAN_eV": 0.71}, {"from": "free O3's O bonded to O", "eV": {"r²SCAN": -4.49, "HSE06": -4.36, "PBEsol": -4.59}, "initial-state_part_in_r²SCAN_eV": -2.21, "final-state_part_in_r²SCAN_eV": -2.28}], "in_r²SCAN": {"bader_charge_without_and_with_the_hole_e": [-0.44, -0.33], "species'_gain_of_bader_electrons_with_the_hole": 0.52, "correction_for_the_hole's_images_already_included_eV": 3.49}}, {"line": "O 1s", "atom": "O3", "which_is": "O in HO2, bonded to H and O", "atoms_like_it_with_itself": 1, "bond_lengths_ang": {"H": [1.01], "O": [1.39]}, "hydrogen_bonds": ["donated to O, 1.59 Å from the H"], "height_over_the_clean_face's_outermost_heavy_atom_ang": 1.5, "doubt": "Its energy was slow to settle, probably as electrons drifted into a level that the hole pulls down. So every functional's value may include some or all of that transfer, and a measured line may be split, or lie higher. ", "binding_energy_eV": {"r²SCAN": 537.37, "HSE06": 537.27, "PBEsol": 537.47}, "shifts": [{"from": "the substrate's own line", "eV": {"r²SCAN": 2.66, "HSE06": 2.58, "PBEsol": 2.65}, "initial-state_part_in_r²SCAN_eV": 1.8, "final-state_part_in_r²SCAN_eV": 0.86}, {"from": "free O3's O bonded to O", "eV": {"r²SCAN": -4.38, "HSE06": -4.48, "PBEsol": -4.31}, "initial-state_part_in_r²SCAN_eV": -2.25, "final-state_part_in_r²SCAN_eV": -2.13}], "in_r²SCAN": {"bader_charge_without_and_with_the_hole_e": [-0.58, -0.36], "species'_gain_of_bader_electrons_with_the_hole": 0.34, "correction_for_the_hole's_images_already_included_eV": 3.39}}, {"line": "Hf 4f7/2", "atom": "Hf4", "which_is": "surface Hf bonded to 5 O, and to O of the species", "atoms_like_it_with_itself": 1, "bond_lengths_ang": {"O": [1.96, 1.99, 2.04, 2.12, 2.34], "species O": [2.28]}, "height_over_the_clean_face's_outermost_heavy_atom_ang": -1.2, "binding_energy_eV": {"r²SCAN": 20.66, "HSE06": 20.65, "PBEsol": 20.3}, "shifts": [{"from": "the substrate's own line", "eV": {"r²SCAN": -0.14, "HSE06": -0.12, "PBEsol": -0.11}, "initial-state_part_in_r²SCAN_eV": -0.26, "final-state_part_in_r²SCAN_eV": 0.12}], "in_r²SCAN": {"bader_charge_without_and_with_the_hole_e": [2.57, 2.69], "correction_for_the_hole's_images_already_included_eV": 3.06}}, {"line": "N 1s", "atom": "N5", "which_is": "surface N bonded to 2 H, and to O of the species", "atoms_like_it_with_itself": 1, "bond_lengths_ang": {"H": [1.03, 1.08], "species O": [1.22]}, "hydrogen_bonds": ["donated to O, 1.54 Å from the H"], "height_over_the_clean_face's_outermost_heavy_atom_ang": 2.0, "rerun": "So r²SCAN and HSE06 were run again from r²SCAN's own ground state, which stops sooner, with less of that transfer, and those are the values here. Where a transfer is real, the first value may be the better one. PBEsol's correction for the images takes the new dipole too. At first r²SCAN gave 406.62 eV.", "doubt": "Its energy was slow to settle, probably as electrons drifted into a level that the hole pulls down. So every functional's value may include some or all of that transfer, and a measured line may be split, or lie higher. ", "binding_energy_eV": {"r²SCAN": 406.88, "HSE06": 407.29, "PBEsol": 406.67}, "in_r²SCAN": {"bader_charge_without_and_with_the_hole_e": [-0.19, -0.56], "correction_for_the_hole's_images_already_included_eV": 3.43}}, {"line": "O 1s", "atom": "O6", "which_is": "surface O bonded to 2 Hf", "atoms_like_it_with_itself": 1, "bond_lengths_ang": {"Hf": [1.99, 2.01]}, "hydrogen_bonds": ["accepted from O, 1.59 Å from the H"], "height_over_the_clean_face's_outermost_heavy_atom_ang": -0.7, "binding_energy_eV": {"r²SCAN": 534.06, "HSE06": 533.98, "PBEsol": 534.21}, "shifts": [{"from": "the substrate's own line", "eV": {"r²SCAN": -0.65, "HSE06": -0.72, "PBEsol": -0.6}, "initial-state_part_in_r²SCAN_eV": -0.76, "final-state_part_in_r²SCAN_eV": 0.11}], "in_r²SCAN": {"bader_charge_without_and_with_the_hole_e": [-1.27, -0.76], "correction_for_the_hole's_images_already_included_eV": 3.08}}, {"line": "Hf 4f7/2", "atom": "Hf7", "which_is": "surface Hf bonded to 6 O", "atoms_like_it_with_itself": 1, "bond_lengths_ang": {"O": [1.98, 1.99, 2.11, 2.13, 2.15, 2.21]}, "height_over_the_clean_face's_outermost_heavy_atom_ang": -1.7, "binding_energy_eV": {"r²SCAN": 20.84, "HSE06": 20.83, "PBEsol": 20.46}, "shifts": [{"from": "the substrate's own line", "eV": {"r²SCAN": 0.04, "HSE06": 0.06, "PBEsol": 0.04}, "initial-state_part_in_r²SCAN_eV": -0.17, "final-state_part_in_r²SCAN_eV": 0.21}], "in_r²SCAN": {"bader_charge_without_and_with_the_hole_e": [2.62, 2.77], "correction_for_the_hole's_images_already_included_eV": 2.97}}], "agreement_of_the_functionals": {"shifts_whose_sign_they_agree_on": 8, "shifts_whose_sign_they_disagree_on": 0, "other_shifts_within_0.1_eV_of_zero_in_one_or_more": 1, "their_mean_span": "0.18 eV, or 7% of the shifts' mean size"}, "clean_face's_top_atoms'_binding_energies_in_r²SCAN_eV": ["N bonded to 2 H and 2 Hf, 0.0 Å deep: 402.16", "Hf bonded to 5 O and N, 1.3 Å deep: 20.60", "O bonded to H and 2 Hf, 0.9 Å deep: 535.74", "Hf bonded to 6 O and N, 1.6 Å deep: 20.81", "O bonded to 2 Hf, 0.4 Å deep: 534.07", "O bonded to 3 Hf, 1.8 Å deep: 534.58", "O bonded to 4 Hf, 2.9 Å deep: 535.05"], "structure": {"about": "In Å, with z along the outward normal. The atoms with lines are numbered, and the rest of the species and the slab's nearest atoms follow.", "cell_ang": [[10.179, 0.0, 0.0], [0.0, 10.368, 0.0], [0.0, 0.0, 25.0]], "atoms": ["O1 0.00 0.00 0.00", "O2 -1.55 -1.37 1.62", "O3 0.85 -0.88 0.67", "Hf4 -0.58 -0.67 -2.10", "N5 -1.61 -0.24 1.15", "O6 0.74 -2.05 -1.55", "Hf7 -2.99 -3.40 -2.54", "H 0.92 -1.59 -0.03", "H -1.27 0.54 1.74", "H -2.11 -0.02 0.22", "O 0.48 0.84 -2.76", "O -4.72 -4.34 -2.73", "O -2.12 -4.64 -1.25", "Hf 2.10 -3.29 -2.36", "O -2.28 0.13 -1.30", "H 2.96 -1.75 -0.06", "O -3.98 -1.76 -1.67", "O -1.44 -2.16 -3.34", "O -3.71 -2.66 -4.44", "O -1.90 -4.85 -3.81", "O -1.80 0.38 -3.80", "H -0.88 -8.10 -0.52", "H -3.34 -1.00 -1.47", "N 3.45 -2.22 -0.81", "O 0.45 -4.48 -2.82", "O 1.32 -2.54 -4.29", "H -3.48 4.17 -1.34", "O 3.00 0.39 -1.28", "Hf -5.44 -3.73 -4.73", "Hf -0.85 -5.87 -2.17", "Hf -2.87 1.78 -2.48", "N -1.65 -7.52 -0.85"]}, "run_times": ["the ground state of a slab in VASP, in PBEsol and then r²SCAN and then HSE06, with its answer to a field (131 atoms): 1,776 s on 16 vCPUs (Intel Xeon).", "a core hole of a slab in VASP, in PBEsol and then r²SCAN and then HSE06, 7 runs (131 atoms): 1,636 to 2,384 s each on 16 vCPUs (AMD EPYC, Intel Xeon).", "a core hole of a slab in VASP, in r²SCAN and then HSE06, 2 runs (131 atoms): 1,682 to 1,700 s each on 16 vCPUs (AMD EPYC, Intel Xeon)."]}